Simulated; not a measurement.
{"formula": "Mg8Pd", "space_group": "I4/mmm", "property": "surface energy and work function", "of": {"face": "(1 0 1)", "termination": "half a plane of Mg2Pd, with 3 Mg at 1.13 Å beneath it as cut"}, "method": {"name": "r²SCAN on a slab", "program": "dft", "known_error": "In our r²SCAN tests, work functions were 0.2 eV too low on average and up to 0.7 (37 faces of 16 crystals), and five elements' mean surface energies within 21% of measurement; compounds' are untested."}, "notes": ["The surface stress is rough: in our test on one face of a metal, it went from 0.8 to 1.9 N/m with the mesh and the thickness.", "The cut leaves half of one plane on each side, and a face that ends in a whole plane can have very different values.", "The cut breaks 42.8 Mg–Mg (2.99 to 3.59 Å) and 7.1 Mg–Pd (2.82 Å) bonds per nm², for the two new faces together.", "The slab is bare and stoichiometric. A learned potential (PET-OMat) chose its cut and starting positions, from which r²SCAN relaxed it, with its middle held. A reconstruction may have been missed, and no other thickness was tried."], "caution": "The crystal's structure or ground state is in some doubt; see the notes after the results.", "values": {"surface_energy_J_per_m2": 0.88, "work_function_eV": 3.63, "tensile_surface_stress_averaged_over_directions_N_per_m": 1.1, "outer_atoms_move_out_from_slab_middle_A": {"Mg": 0.22, "Pd": -0.51}}, "structure": {"cell": {"a": 10.309, "c": 3.485}, "sites": [["Mg", "8h", 0.3483, 0.3483, 0], ["Mg", "8i", 0.3328, 0, 0], ["Pd", "2a", 0, 0, 0]], "relaxed_in": "r²SCAN", "starting_structure": "a calculated one from the Alexandria database", "slab": {"atoms": 72, "thickness_A": 13.2, "surface_cell": {"a": 10.31, "b": 10.88, "gamma": 90.0}}}, "ground_state": {"method": "r²SCAN", "program": "dft", "energy_above_hull_meV_per_atom": 47, "magnetic_order": "none"}, "notes_on_the_results": {"notes": ["Another cut of this face gives 0.9 J/m².", "The remaining notes are on the crystal's structure and ground state.", "The crystal's relaxation moved far from the starting structure."]}, "run_times": {"this_property": ["The learned potential PET-OMat, first guess at the structure, which DFT may not use (9 atoms): 8 s on 4 vCPUs (AMD EPYC).", "The learned potential PET-OMat, screening and relaxations of candidate slabs, 4 runs (at most 112 atoms): from 63 s (1 face) to 4.0 min (11 faces) on 16 vCPUs (AMD EPYC), summing to 7.6 min.", "r²SCAN relaxation in a fixed cell, 4 runs (cell with vacuum): from 21 s (27 atoms, 44 k-points, 4 steps) to 1.7 min (36 atoms, 25 k-points, 5 steps) on 16 vCPUs, summing to 3.5 min.", "r²SCAN single point, 7 runs: from 9 s (9 atoms, 1,280 k-points) to 2.0 min (72 atoms, 30 k-points, cell with vacuum) on 16 vCPUs, summing to 4.9 min.", "r²SCAN single point (9 atoms, 1,152 k-points): 96 s on 4 vCPUs (Intel Xeon).", "Together these used 4.4 vCPU-hours.", "These runs were for 4 cuts of its faces together."]}}